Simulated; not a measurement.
{"formula": "Sr7Ru4O19", "space_group": "C2/m", "property": "surface energy and work function", "of": {"face": "(0 0 1)", "termination": "Sr, with O at 0.18 Å beneath it as cut"}, "method": {"name": "r²SCAN on a slab", "program": "dft", "known_error": "In our r²SCAN tests on four faces of Fe and Ni, work functions were 0.25 to 1.0 eV too low, and Fe's mean surface energy matched measurement; other magnets' are untested."}, "notes": ["The slab was started in the crystal's magnetic order, and no other was tried at the face.", "The surface stress is rough: in our test on one face of a metal, it went from 0.8 to 1.9 N/m with the mesh and the thickness.", "The moments are sizes, for each element's outermost atoms, however deep those lie. Each is within a sphere whose radius is about 0.4 of its atom's shortest bond, so a change in that bond at the face changes the value by that alone.", "The cut breaks 21.2 Sr–O (2.50 to 2.68 Å) bonds per nm², for the two new faces together.", "The slab is bare and stoichiometric. A learned potential (PET-OMat) chose its cut and starting positions, from which r²SCAN relaxed it. A reconstruction may have been missed, and no other thickness was tried.", "The remaining notes are on the crystal's structure and ground state.", "Without a U, r²SCAN can turn an insulating oxide or halide with moments into a metal.", "r²SCAN can give a metal moments that are too large, or that the real one lacks, and can choose the wrong order."], "caution": "The crystal's structure or ground state is in some doubt; see the notes after the results.", "values": {"surface_energy_J_per_m2": 0.76, "work_function_eV": 3.27, "tensile_surface_stress_averaged_over_directions_N_per_m": 0.6, "outer_atoms_move_out_from_slab_middle_A": {"Sr": -0.27}, "moment_within_spheres_of_topmost_atoms_μB": {"Ru": 0.74}, "their_moment_within_spheres_in_the_crystal_μB": {"Ru": 0.77}}, "structure": {"cell": {"a": 13.576, "b": 5.548, "c": 10.345, "beta": 98.58}, "sites": [["Sr", "2a", 0, 0, 0], ["Sr", "4i", 0.0793, 0, 0.6687], ["Sr", "4i", 0.2988, 0, 0.9086], ["Sr", "4i", 0.3616, 0, 0.5495], ["Ru", "4i", 0.1729, 0, 0.2847], ["Ru", "4i", 0.4634, 0, 0.1783], ["O", "2b", 0, 0.5, 0], ["O", "4i", 0.1042, 0, 0.433], ["O", "4i", 0.1989, 0, 0.119], ["O", "4i", 0.4513, 0, 0.355], ["O", "8j", 0.0704, 0.2551, 0.216], ["O", "8j", 0.1276, 0.2558, 0.8748], ["O", "8j", 0.2405, 0.2605, 0.6518]], "relaxed_in": "r²SCAN", "starting_structure": "a guess, made by putting other elements into another crystal's structure, and relaxing or resizing it with learned potentials", "slab": {"atoms": 60, "thickness_A": 10.2, "surface_cell": {"a": 5.55, "b": 13.58, "gamma": 90.0}}}, "ground_state": {"method": "r²SCAN", "program": "dft", "energy_above_hull_meV_per_atom": 0, "magnetic_order": "antiferromagnetic"}, "notes_on_the_results": {"notes": ["The remaining notes are on the crystal's structure and ground state.", "The ground state leaves out spin–orbit coupling, which is strong on Ru, and can change or remove the moments, and with them the order and any gap."]}, "run_times": {"this_property": ["The learned potential PET-OMat, first guess at the structure, which DFT may not use (60 atoms): 17 s on 4 vCPUs (AMD EPYC).", "The learned potential PET-OMat, screening and relaxations of candidate slabs, 5 runs: from 10 s (at most 96 atoms) to 16 min (at most 169 atoms, 6 faces) on 16 vCPUs (AMD EPYC), summing to 29 min.", "r²SCAN relaxation in a fixed cell, 3 runs (spin-polarised, cell with vacuum): from 1.9 min (60 atoms, 21 k-points, 8 steps) to 7.7 min (120 atoms, 12 k-points, 9 steps) on 16 vCPUs (AMD EPYC), summing to 13 min.", "r²SCAN single point, 6 runs (spin-polarised): from 2.3 min (60 atoms, 40 k-points, cell with vacuum) to 7.9 min (120 atoms, 24 k-points, cell with vacuum) on 16 vCPUs (AMD EPYC), summing to 21 min.", "Together these used 17 vCPU-hours.", "These runs were for 3 cuts of its faces together."]}}